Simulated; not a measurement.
{"formula": "Ti3MoMn", "space_group": "Cmcm", "property": "relaxed structure and formation energy", "method": {"name": "r²SCAN", "program": "dft", "known_error": "On magnetic metals in our tests, it missed measured formation enthalpies by 0.08 eV per atom and volumes by 2% on average. Its competing phases and elements may have used any of our builds. Put on one zero, their energies agreed within 0.13 meV per atom in nine of ten, but about one magnetic run in fifty ended in another state."}, "notes": ["A learned potential took the relaxation's first steps, and DFT finished it. No distortion of lower symmetry was looked for, except any that an order of spins or orbitals brings, so the crystal may be unstable against one.", "The hull is built from a list of measured and predicted phases of these elements, in the same method. Most of those were relaxed by a learned potential and then loosely by DFT, which in a few left the potential's cell as it was.", "In our tests the cohesive energies of 22 transition metals missed by 0.4 eV per atom on average, and a compound carries its elements' errors in proportion.", "The states at the Fermi level are averaged over about 0.1 eV.", "A label such as Ti1 counts that element's sites, in the structure's order.", "The formation energy is relative to ω-Ti (lower in r²SCAN than its usual form), bcc Mo and antiferromagnetic δ-Mn (lower in r²SCAN than its usual form).", "Our list of phases has no other structure of this formula, so none was compared.", "r²SCAN can give a metal moments that are too large, or that the real one lacks, and can choose the wrong order."], "caution": "Some of these results are doubtful; see the notes after them.", "values": {"formation_energy_eV_per_atom": -0.072, "energy_above_hull_meV_per_atom": 30, "cohesive_energy_eV_per_atom": 4.65, "band_gap_eV": 0.0, "states_at_fermi_level_per_eV_per_atom": 1.08, "unenhanced_sommerfeld_coefficient_mJ_per_K2_per_mol_of_atoms": 2.55, "density_g_per_cm3": 6.18, "volume_Å3_per_atom": 15.83, "magnetic_order": "antiferromagnetic", "kind_of_order_is_decided_in_this_method": true, "net_moment_μB_per_formula_unit": 0.0, "dimensions_of_bonding": 3, "is_polar": false, "nearest_neighbours_Å": {"Ti–Mo": 2.67, "Ti–Mn": 2.69}, "neighbours": {"Ti1": "3 Mn (2 at 2.71 and 1 at 3.25 Å), 2 Mo at 2.74 Å and 9 Ti at 2.78 to 3.16 Å", "Ti2": "4 Mo (2 at 2.71 and 2 at 2.74 Å), 4 Mn (2 at 2.73 and 2 at 2.74 Å) and 6 Ti (1 at 3.06, 4 at 3.15 and 1 at 3.16 Å)", "Ti3": "3 Mo (2 at 2.67 and 1 at 3.34 Å), 2 Mn at 2.69 Å and 9 Ti at 2.85 to 3.15 Å", "Mo": "9 Ti (8 at 2.67 to 2.74 and 1 at 3.34 Å) and 5 Mn at 3.15 Å", "Mn": "9 Ti (8 at 2.69 to 2.74 and 1 at 3.25 Å) and 5 Mo at 3.15 Å"}, "lowest_mixture_of_other_formulas": [{"formula": "Ti2Mo", "space_group": "C2/m", "share_of_atoms": 0.6, "formation_energy_eV_per_atom": -0.087, "structure_is_by_analogy": true}, {"formula": "TiMn", "space_group": "Pm-3m", "share_of_atoms": 0.4, "formation_energy_eV_per_atom": -0.124, "structure_is_by_analogy": true}], "energy_above_that_mixture_meV_per_atom": 30}, "structure": {"cell": {"a": 4.483, "b": 15.963, "c": 4.424}, "sites": [["Ti", "4c", 0, 0.0529, 0.25], ["Ti", "4c", 0, 0.2506, 0.25], ["Ti", "4c", 0, 0.4425, 0.25], ["Mo", "4c", 0, 0.6517, 0.25], ["Mn", "4c", 0, 0.8493, 0.25]], "relaxed_in": "r²SCAN", "before_relaxation": {"source": "a calculated one from the Alexandria database", "space_group": "Cmcm", "cell": {"a": 4.424, "b": 15.654, "c": 4.421}, "sites": [["Ti", "4c", 0, 0.0614, 0.25], ["Ti", "4c", 0, 0.2499, 0.25], ["Ti", "4c", 0, 0.4379, 0.25], ["Mo", "4c", 0, 0.6492, 0.25], ["Mn", "4c", 0, 0.852, 0.25]]}}, "notes_on_the_results": {"notes": ["A non-collinear magnetic order, of which none was calculated, is likely to be lower.", "In its magnetic order, a distortion strains the crystal by up to 0.2% and shifts atoms by up to 0.02 Å, which is averaged out in the structure that is given."]}, "run_times": {"relaxation_and_ground_state": ["The learned potential PET-OMat, first guess at the structure, which DFT may not use (10 atoms): 11 s on 4 vCPUs (AMD EPYC).", "r²SCAN single point (10 atoms, 64 k-points, spin-polarised): 3.2 min on 4 vCPUs (Intel Xeon).", "r²SCAN relaxation, 5 runs (spin-polarised): from 27 s (10 atoms, 280 k-points, 7 steps) to 1.7 min (20 atoms, 140 k-points, 7 steps) on 16 vCPUs (Intel Xeon), summing to 5.1 min.", "r²SCAN single point, 7 runs (10 atoms, light settings): from 22 s (224 k-points) to 78 s (224 k-points, spin-polarised) on 4 vCPUs (Intel Xeon), summing to 5.2 min.", "r²SCAN single point, 9 runs (spin-polarised): from 9 s (20 atoms, 112 k-points, light settings) to 69 s (20 atoms, 120 k-points, light settings) on 16 vCPUs, summing to 5.8 min.", "r²SCAN single point with band energies (20 atoms, 294 k-points, bands at 218 k-points, spin-polarised): 1.9 min on 16 vCPUs (Intel Xeon).", "Together these used 4.0 vCPU-hours."]}}